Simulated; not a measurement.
{"formula": "Cs2MoCl6", "space_group": "Fm-3m", "property": "magnetocrystalline anisotropy and orbital moments", "method": {"name": "r²SCAN with spin–orbit coupling, by second variation with a local stand-in for r²SCAN's exchange–correlation kernel in the spins' response", "program": "dft", "known_error": "On insulators with first-row d³ or high-spin d⁵ ions in our tests, it missed the measured anisotropy by up to 0.35 meV per magnetic atom."}, "notes": ["These values belong to the calculated collinear order, which may well not be the real one, and another order would have others.", "The finest k-mesh has 1,000 points, with 149 empty bands and a smearing of 0.1 eV.", "By its cubic symmetry the crystal has no anisotropy of second order.", "The remaining notes are on the crystal's structure and ground state.", "r²SCAN+U+rVV10 can choose the wrong magnetic order, or give one to a crystal that really has none."], "caution": "Some of these results are doubtful; see the notes after them.", "structure": {"cell": {"a": 10.196}, "sites": [["Cs", "8c", 0.25, 0.25, 0.25], ["Mo", "4a", 0, 0, 0], ["Cl", "24e", 0.2356, 0, 0]], "relaxed_in": "r²SCAN+U+rVV10 (U = 2.7 eV on Mo)", "starting_structure": "a measured one from the Crystallography Open Database"}, "values": {"anisotropy_constant_MJ_per_m3": null}, "ground_state": {"method": "r²SCAN+U+rVV10", "program": "dft", "energy_above_hull_meV_per_atom": 0, "magnetic_order": "ferromagnetic", "kind_of_order_is_decided_in_this_method": false}, "notes_on_the_results": {"notes": ["The cell in which it was calculated lacks the crystal's cubic symmetry, so the constant below is only that cell's error, and isn't given as a value.", "None of the figures below is given as a value, since r²SCAN loses the gap that the crystal has in its ground state.", "Spin–orbit coupling is added to the collinear state by second variation. In r²SCAN the spin moments within atomic spheres are Mo 1.42 μB. This calculation leaves out the U, so its moments and gap differ from the ground state's. The net spin moment gives μ₀M = 0.09 T.", "The easy axis comes out as [111]. Spins at right angles to it, along [1 −1 0], cost 0.339 meV per magnetic atom more, so K = 0.205 MJ/m³, to within about 0.140 from the k-points and their smearing. The order has less symmetry than the crystal, and these directions are for one of its domains.", "Orbital moments within atomic spheres, in second variation, with the spins along [111] and then along [1 −1 0], and positive where parallel to the atom's spin: Mo −0.193 and −0.182 μB.", "The remaining notes are on the crystal's structure and ground state.", "The magnetic order is undecided, since the lowest states are too close to rank with confidence. The spins lie 7.2 Å or more apart and hardly couple, so they would be paramagnetic at all but the lowest temperatures.", "The gap depends on the order: in r²SCAN+U+rVV10 and on the same k-points, another state, with opposed spins and no net moment, has a gap that is 0.14 eV wider.", "The gap in r²SCAN+U+rVV10 may be too narrow, but a U on Mo or W can also open a gap in a crystal that is really a metal."]}, "run_times": {"this_property": ["r²SCAN single point with force-theorem magnetic anisotropy, 2 runs (9 atoms, spin-polarised): 37 s (50 k-points) and 62 s (5×5×5 k-mesh) on 4 vCPUs (AMD EPYC).", "r²SCAN single point with force-theorem magnetic anisotropy (9 atoms, 5×5×5 k-mesh, 10×10×10 k-mesh for the non-self-consistent bands, spin-polarised): 51 s on 16 vCPUs (AMD EPYC).", "pymatgen, Ewald sums of magnetic dipoles: 1 s on 4 vCPUs (AMD EPYC).", "Together these used 20 vCPU-minutes."]}}